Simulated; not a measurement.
{"formula": "La2TiVN5", "space_group": "Cmc2_1", "property": "surface energy and band edges", "of": {"face": "(0 2 1)", "terminations": ["half a plane of N, with TiN at 0.77 Å beneath it as cut", "half a plane of N, with N at 0.34 Å beneath it as cut"]}, "method": {"name": "r²SCAN on a slab", "program": "dft"}, "notes": ["The cut leaves half of one plane on each side, and a face that ends in a whole plane can have very different values.", "The cut breaks 14.3 La–N (2.63 to 2.87 Å), 4.8 Ti–N (2.42 Å) and 4.8 V–N (1.79 Å) bonds per nm², besides 2.4 La–N (3.40 Å) contacts, for the two new faces together.", "The slab's two sides differ, so its energy and stress are their means, and any pair of numbers is in the order of the terminations.", "The slab is bare and stoichiometric. A learned potential (PET-OMat) chose its cut."], "caution": "Some of these results are doubtful; see the notes after them.", "values": {"mean_surface_energy_J_per_m2": null, "ionisation_energy_eV": null, "electron_affinity_eV": null}, "structure": {"cell": {"a": 3.32, "b": 14.193, "c": 10.419}, "sites": [["La", "4a", 0, 0.1173, 0], ["La", "4a", 0, 0.1345, 0.358], ["Ti", "4a", 0, 0.21, 0.6479], ["V", "4a", 0, 0.4431, 0.2375], ["N", "4a", 0, 0.0399, 0.6583], ["N", "4a", 0, 0.2924, 0.0272], ["N", "4a", 0, 0.3231, 0.2909], ["N", "4a", 0, 0.3386, 0.6711], ["N", "4a", 0, 0.4979, 0.8839]], "relaxed_in": "r²SCAN", "starting_structure": "a calculated one from the Alexandria database", "slab": {"atoms": 108, "thickness_A": 17.6, "surface_cell": {"a": 6.64, "b": 12.71, "gamma": 82.5}}}, "ground_state": {"method": "r²SCAN", "program": "dft", "energy_above_hull_meV_per_atom": 27, "magnetic_order": "none"}, "notes_on_the_results": {"notes": ["As cut, the slab has an electric field inside, from a polar cut or from charge that passes between its sides, and it wasn't relaxed. Another termination of this face needn't have one. Such a field tilts a slab's levels, and makes its energy depend on its thickness. So its figures are unreliable, and none is given as a value.", "The remaining notes are on the crystal's structure and ground state.", "At its size, the gap in r²SCAN is typically 20 to 40% too narrow, by our tests, and can be under half the real one."], "on_the_method": {"known_error": "None applies, since it gives no value."}}, "run_times": {"this_property": ["The learned potential PET-OMat, first guess at the structure, which DFT may not use (18 atoms): 8 s on 4 vCPUs (Intel Xeon).", "The learned potential PET-OMat, screening and relaxations of candidate slabs, 4 runs (at most 128 atoms): from 57 s (1 face) to 6.1 min (13 faces) on 16 vCPUs, summing to 13 min.", "r²SCAN relaxation in a fixed cell, 4 runs (cell with vacuum): from 20 s (36 atoms, 10 k-points, 8 steps) to 7.3 min (198 atoms, 4 k-points, 9 steps) on 16 vCPUs, summing to 10 min.", "r²SCAN single point, 6 runs: from 27 s (18 atoms, 56 k-points) to 86 s (36 atoms, 14 k-points, cell with vacuum) on 4 vCPUs (Intel Xeon), summing to 4.0 min.", "r²SCAN single point, 14 runs: from 12 s (36 atoms, 40 k-points) to 4.4 min (54 atoms, 85 k-points, cell with vacuum) on 16 vCPUs, summing to 26 min.", "r²SCAN single point with band energies, 2 runs (cell with vacuum): 61 s (54 atoms, 14 k-points, bands at 23 k-points) and 12 min (198 atoms, 4 k-points, bands at 12 k-points) on 16 vCPUs (Intel Xeon).", "r²SCAN single point with band energies, 2 runs (18 atoms, bands at 1 k-point): 20 s (40 k-points) and 22 s (81 k-points) on 4 vCPUs (Intel Xeon).", "HSE06 single point with band energies (18 atoms, 81 k-points, bands at 2 k-points): 91 s on 16 vCPUs (Intel Xeon).", "HSE06 single point, 2 runs (cell with vacuum): 97 s (36 atoms, 8 k-points) and 3.8 min (126 atoms, 2 k-points) on 16 vCPUs (Intel Xeon).", "Together these used 19 vCPU-hours.", "These runs were for 5 cuts of its faces together."]}}